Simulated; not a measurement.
{"formula": "Y2Nb3Ge4", "space_group": "P2_1/c", "property": "electric field gradients and quadrupole couplings", "method": {"name": "r²SCAN", "program": "dft", "known_error": "In our tests on 74 crystals, 83 quadrupole couplings of various elements lay typically 10% from the measured ones, and within 25% four times in five, though small ones can be far off."}, "notes": ["The gradients are for atoms at rest. Vzz is the tensor's principal value of largest size. A coupling is the size of eQVzz/h, for the isotope's tabulated quadrupole moment Q (Stone, IAEA, INDC(NDS)-0833, 2021). A site's number counts its element's sites in the structure's order."], "caution": "Some of these results are doubtful; see the notes after them.", "structure": {"cell": {"a": 7.162, "b": 7.159, "c": 7.021, "beta": 109.41}, "sites": [["Y", "4e", 0.3123, 0.1715, 0.44], ["Nb", "2a", 0, 0, 0], ["Nb", "4e", 0.2435, 0.6754, 0.2535], ["Ge", "4e", 0.0077, 0.1303, 0.6332], ["Ge", "4e", 0.4154, 0.5382, 0.6417]], "relaxed_in": "r²SCAN", "starting_structure": "a calculated one from the Alexandria database"}, "values": {"sites": {"Y": {"Vzz_1e21_V_per_m2": -2.52, "asymmetry": 0.49}, "Nb1": {"Vzz_1e21_V_per_m2": 4.18, "asymmetry": 0.41, "Vzz_axis": "at 76° to its shortest bond (to Ge)", "isotope": "93Nb", "quadrupole_coupling_size_MHz": 32.3, "highest_NQR_line_MHz": 5.31}, "Nb2": {"Vzz_1e21_V_per_m2": 2.79, "asymmetry": 0.23, "Vzz_axis": "at 48° to its shortest bond (to Ge)", "isotope": "93Nb", "quadrupole_coupling_size_MHz": 21.5, "highest_NQR_line_MHz": 3.58}, "Ge1": {"Vzz_1e21_V_per_m2": 8.45, "asymmetry": 0.34, "isotope": "73Ge", "quadrupole_coupling_size_MHz": 40.0, "highest_NQR_line_MHz": 6.61}, "Ge2": {"Vzz_1e21_V_per_m2": 7.67, "asymmetry": 0.66, "isotope": "73Ge", "quadrupole_coupling_size_MHz": 36.3, "highest_NQR_line_MHz": 5.83}}}, "ground_state": {"method": "r²SCAN", "program": "dft", "energy_above_hull_meV_per_atom": 10, "magnetic_order": "none"}, "notes_on_the_results": {"notes": ["By Löwdin's projections, Nb1's d orbitals hold 4.33 electrons, and dxy + dx²−y² − (dxz + dyz)/2 − dz² is +0.02, with z along the axis of Vzz; Nb2's d orbitals hold 4.37 electrons, and dxy + dx²−y² − (dxz + dyz)/2 − dz² is +0.01, with z along the axis of Vzz. These counts move charge from anions to cations, so they compare only between sites with like neighbours, and to about 0.03 electron. A positive imbalance makes Vzz more positive, but uneven p orbitals, which aren't counted, often outweigh it.", "At Y, Ge1 and Ge2, a coarser mesh of k-points may change the gradient by up to a quarter, or by 0.04 × 10²¹ V/m² where it is small.", "The remaining notes are on the crystal's structure and ground state.", "The crystal lies 10 meV per atom above another structure of this formula, one from the Materials Project in space group Pnma."]}, "run_times": {"this_property": ["r²SCAN single point with electric field gradients, 2 runs (18 atoms): 22 s (280 k-points) and 44 s (576 k-points) on 16 vCPUs (Intel Xeon).", "r²SCAN single point (18 atoms, 280 k-points): 43 s on 16 vCPUs (Intel Xeon).", "Together these used 29 vCPU-minutes."]}}